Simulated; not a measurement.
{"property": "binding of a point defect to a dislocation", "host": "AlSb", "host_structure": "zinc-blende", "dislocation": "30° Shockley partial", "burgers_vector": "1/6⟨112⟩, 2.52 Å long", "line": "⟨110⟩", "glide_plane": "{111}", "core": "Sb core", "form": "glide set, with its core atoms paired along the line", "defect": "interstitial Cu", "series": ["Interstitials at the 30° Shockley partial (Sb core) in AlSb, by defect", "Interstitial Cu at the dislocations of AlSb, by dislocation"], "definition": "The defect's energy in the perfect crystal less that at its best place found at the core, each over the same cell without it, so that a positive value means attraction. The defect is defined by the atoms added and removed, and may take any shape. The main value has the Fermi level at the middle of each method's own gap, and on each side the charge that HSE06 makes stable there, among those found. The cores' own bands keep their filling.", "cell": "A periodic cell of 576 atoms, 17.5 Å long along the line, has two straight dislocations of opposite sign, joined by a ribbon of intrinsic stacking fault. Each lies 21 Å from the nearest other, and the cell was strained to cancel its mean stress, except along the line. The two cores are chemically unlike, and can carry opposite charges, which shifts each one's electrostatic potential. One dislocation takes the defect.", "method": "Plane-wave PAW DFT in our DFT code, at 0 K, with no vibrations or spin–orbit coupling. Every run has a cutoff of 330 eV (the middle of its fade, and below the program's default for many elements), with our DFT code's larger frozen core for Sb, and Gaussian smearing of 0.01 eV. r²SCAN relaxed the structures, at its own lattice. The values in HSE06 and a dielectric-dependent r²SCAN hybrid (9.7% exact exchange, which is 1/ε∞ in r²SCAN) are single points on those. Each supercell's energy follows our DFT code's search for lower electronic states, magnetic ones included. The reference is a perfect supercell of 576 atoms with the same length along the line. Forces are under 0.02 eV/Å, at the k-point (¼, ¼, ¼). Charged cells have Kumagai and Oba's correction, with r²SCAN's static permittivity (a mean of 11.6), and the two cells are aligned by the potential at the atoms farthest from the cores. A charge counts only where our own test finds its carriers bound to the defect, and not spread through the cell or along a core. A carrier that only a hybrid's own relaxation would trap is missed.", "search": "At the core the learned potential PET-MAD made 96 relaxations, from unlike hollows and other places and from random leaps. At each charge of the main search another learned potential relaxed 76 starts. In 184 more in all, the interstitial had changed places with a near atom. DFT relaxed 32 structures: the lowest of those, and at other charges its own lowest and some with a bond opened, and some for their likeness to the crystal's best. The perfect crystal was searched likewise, with 13 in DFT.", "known_errors": "This kind of calculation missed its small check against measurements. In Si, r²SCAN binds neutral O 44% and neutral B 90% more strongly than measured, and neutral Au 53% more weakly, though measurements average over sites. A weaker check of sites, mostly against images of nitride alloys, passed with 9 of 10: in eight cases in GaN, AlN and diamond (four from one experiment) r²SCAN puts the solute on the observed side of the core, as its size alone would, and in GaN it picks the dislocation that gathers more Al, but not the one that gathers more Mg. Binding energies in other hosts, and the charge levels, are unchecked. In 15 repeats, a cell with 1.8 times the atoms changed r²SCAN's binding by 0.025 eV (3%) on average, and by up to 0.08 eV (20%) for a charged dopant in GaAs. In 5, a longer line changed it by 0.016 eV (1%) on average. In 29 random cases, two searches from different seeds, one twice as wide and neither with exchanges of atoms, gave main values within 0.05 eV in 25. For a vacancy and an interstitial in SiC they differed by 0.6 and 0.7 eV (19 and 66%). In 6 cases the energy at some charge differed by over 0.1 eV, so the other charges and the levels are less sure. On 67 bindings in 14 semiconductors, r²SCAN in VASP differed by 0.024 eV (2%) on average, and at most by 0.18 eV (43%), for Cu in InP. That leaves out five in which VASP ended in another spin state, and those in which it gave no value. In 58 tests of r²SCAN, PBEsol and RPBE on small cells, these settings gave forces within 0.5% of those at 600 eV with the default cores.", "doubts": ["A charged defect's binding here includes the electrostatic potential of a charged line, which depends on the distance to the other core, and in a real crystal on its screening.", "Some of these results are doubtful; see the notes after them."], "charge": {"at_the_core": -1, "in_the_perfect_crystal": 1}, "binding_energy_eV": {"r²SCAN": 1.34, "HSE06": 1.19, "dielectric-dependent r²SCAN hybrid": 1.32}, "agreement": "All find attraction. They span 0.15 eV, or 12% of their mean size.", "by_charge": {"+3": {"r²SCAN at the core": "leaves holes in a band", "r²SCAN in the perfect crystal": "leaves holes in a band"}, "+1": {"r²SCAN at the core": "3 Al + 3 Sb at 2.56–2.86 Å, 0.0 μB", "r²SCAN in the perfect crystal": "3 Sb + 3 Al at 2.62 Å, 0.0 μB", "binding_eV": {"r²SCAN": 0.04, "HSE06": 0.01}}, "0": {"r²SCAN at the core": "3 Sb + 3 Al at 2.53–2.75 Å, 1.0 μB, and metastable, as freeing carriers to a band gains 0.41 eV", "r²SCAN in the perfect crystal": "3 Al + 3 Sb at 2.55–2.78 Å, 1.0 μB"}, "−1": {"r²SCAN at the core": "2 Sb + 2 Al at 2.50–2.80 Å, 0.0 μB", "r²SCAN in the perfect crystal": "1 Al + 4 Sb at 2.37–2.67 Å, 0.0 μB", "binding_eV": {"r²SCAN": 1.9, "HSE06": 1.89}}, "−2": {"r²SCAN at the core": "2 Sb + 2 Al at 2.50–2.82 Å, 1.0 μB, but not stable while the clean core is neutral, so the core itself may hold these carriers", "r²SCAN in the perfect crystal": "not calculated"}, "−3": {"r²SCAN at the core": "2 Sb + 2 Al at 2.48–2.77 Å, 0.0 μB, but not stable while the clean core is neutral, so the core itself may hold these carriers", "r²SCAN in the perfect crystal": "leaves electrons in a band"}}, "charge_levels": {"about": "Transitions between the charges that count, in eV above the perfect crystal's valence edge, so with no shallow, hydrogen-like ones. HSE06 has only the charges that r²SCAN makes stable in or near its gap, at the core or in the crystal. The core's are given only within the window in which the clean core stays neutral, as judged by the clean array's bands and by opening a bond to trap two carriers.", "r²SCAN": {"crystal's_gap": 1.52, "in_the_perfect_crystal": {"+1/−1": 1.04}, "window": [0.14, 0.78], "at_the_core": "none found", "binding_eV_with_the_Fermi_level_at_the_window's_ends": [0.1, 1.38]}, "HSE06": {"crystal's_gap": 1.79, "in_the_perfect_crystal": {"+1/−1": 1.24}, "window": [0.14, 1.01], "at_the_core": {"+1/−1": 0.31}, "binding_eV_with_the_Fermi_level_at_the_window's_ends": [0.01, 1.42]}}, "by_place": {"about": "r²SCAN's binding at each unlike place that it relaxed, with the charge +1 there and in the perfect crystal. It leaves out 4 where the defect didn't hold that charge or the other dislocation changed, which may be lower.", "columns": ["x from the core's middle (Å)", "y", "the clean site's volume (% over the crystal's)", "nearest atoms", "binding (eV)"], "rows": [[0.0, 1.3, 4.3, "3 Al + 3 Sb at 2.56–2.86 Å", 0.04], [-3.8, 1.4, 0.1, "3 Al + 3 Sb at 2.49–2.86 Å", 0.04], [-0.1, 1.2, 4.5, "3 Sb + 3 Al at 2.59–2.77 Å", 0.01], [-2.7, -2.2, 0.7, "3 Al + 4 Sb at 2.44–2.98 Å", -0.02], [-0.1, -7.6, -1.3, "3 Al + 3 Sb at 2.56–2.69 Å", -0.06], [2.4, 4.9, 2.8, "3 Sb + 3 Al at 2.63–2.74 Å", -0.16]]}, "structures_in_r²SCAN": {"about": "Of the main states. Atoms are given in Å from the guest, with z along the line, and at the core y normal to {111}. The crystal's nearest neighbours are 2.68 Å apart. An interstitial's clean site is the six nearest atoms of the clean cell. A Löwdin charge depends on its basis, and suits only a comparison of the two places.", "clean_core": {"period_ang": 8.74, "in_8.74_ang_of_line": {"rings_of_3_4_5_or_7_atoms": {"5": 3}, "atoms_without_their_four_usual_neighbours": {"Sb bonded to 3 Al and 1 Sb": 2}}, "shortest_and_longest_bonds_ang": {"Al–Sb": [2.63, 2.77], "Sb–Sb": [2.93, 2.93]}, "least_and_greatest_bond_angle_deg": [92, 124]}, "at_the_core": {"ang_from_the_core's_middle": 1.3, "side": "the extra half-plane's (compressed)", "clean_site's_Voronoi_volume_percent_over_the_crystal's": 3.1, "electron's_potential_energy_at_the_clean_site_over_the_far_atoms'_eV": -0.31, "nearest_atoms": "2 Sb + 2 Al at 2.50–2.80 Å", "host_atoms_that_moved_over_0.3_bonds": 1, "Lowdin_charge_e": 0.61, "moment_added_to_the_cell_muB": 0.0, "charge_correction_eV": 0.06, "atoms": ["Cu 0.00 0.00 0.00", "Sb 0.22 0.23 -2.48", "Sb 0.25 0.19 2.48", "Al -1.92 1.26 -1.07", "Al 0.27 -2.30 -1.56", "Al 2.61 1.24 -1.96", "Sb -3.31 0.40 1.09", "Sb 1.52 -3.24 0.62", "Al 0.29 -2.41 2.86", "Al 2.63 1.27 2.44", "Sb 3.87 0.37 0.26", "Al -1.99 1.30 3.30", "Sb -2.21 -3.23 -1.29", "Al -3.42 -2.29 0.93", "Sb -1.61 3.91 -0.62", "Al 4.00 -2.30 0.43", "Sb -3.30 0.40 -3.29"]}, "in_the_perfect_crystal": {"nearest_atoms": "3 Sb + 3 Al at 2.62 Å", "host_atoms_that_moved_over_0.3_bonds": 0, "Lowdin_charge_e": 0.74, "moment_added_to_the_cell_muB": 0.0, "charge_correction_eV": 0.06, "atoms": ["Cu 0.00 0.00 0.00", "Sb 1.94 1.37 -1.11", "Sb -1.94 1.37 1.12", "Sb -0.64 -2.28 -1.11", "Al 0.66 2.27 1.14", "Al -1.92 -1.38 1.14", "Al 1.95 -1.38 -1.09", "Sb -1.89 1.33 -3.26", "Al 0.63 2.24 -3.30", "Al -1.91 -1.34 -3.30", "Al -3.17 2.24 -1.11", "Al 1.91 -1.35 3.30", "Sb 1.91 1.33 3.31", "Sb -0.62 -2.25 3.31", "Sb 3.17 -2.25 1.12"]}}, "notes_on_the_results": {"doubts": ["With the guest taken out again, the dislocation relaxed up to 0.17 eV below the clean cell in r²SCAN. In every method such a fall is taken off the binding of each state whose core has changed in that way, which the main one's hasn't. A state that is only about halfway there is unsure by the whole fall, and a level includes any difference between its two charges' falls."]}, "run_times": ["r²SCAN relaxation of the host alone in the dipole's cell, with a search for lower electronic states, in our DFT code (576 atoms): 37 s on one H100.", "a search of a defect's sites and shapes, with the learned potential PET-MAD, 2 runs (576 atoms): 221 to 482 s each on 16 vCPUs (AMD EPYC, Intel Xeon).", "r²SCAN relaxation of the defect in the dipole's cell, with a search for lower electronic states, in our DFT code, 32 runs (577 atoms): 44 to 180 s each on one H100.", "relaxations with a learned potential, and not DFT, 16 runs (577 atoms): 3 to 28 s each on one shared H100.", "r²SCAN relaxation of the host after the guest has left, in the dipole's cell, with a search for lower electronic states, in our DFT code, 4 runs (576 atoms): 47 to 58 s each on one H100.", "HSE06 single point of the defect in the dipole's cell, with a search for lower electronic states, in our DFT code, 4 runs (577 atoms): 86 to 99 s each on one H100.", "HSE06 single point of the host alone in the dipole's cell, with a search for lower electronic states, in our DFT code (576 atoms): 66 s on one H100.", "r²SCAN relaxation of carriers that the clean core traps, in the dipole's cell, with a search for lower electronic states, in our DFT code, 2 runs (576 atoms): 40 to 42 s each on one H100.", "HSE06 single point of carriers that the clean core traps, in the dipole's cell, with a search for lower electronic states, in our DFT code (576 atoms): 70 s on one H100.", "dielectric-dependent r²SCAN hybrid single point of the defect in the dipole's cell, with a search for lower electronic states, in our DFT code (577 atoms): 101 s on one H100.", "dielectric-dependent r²SCAN hybrid single point of the host alone in the dipole's cell, with a search for lower electronic states, in our DFT code (576 atoms): 89 s on one H100.", "r²SCAN relaxation of the host alone in the perfect supercell, with a search for lower electronic states, in our DFT code (576 atoms): 31 s on one H100.", "r²SCAN relaxation of the defect in the perfect supercell, with a search for lower electronic states, in our DFT code, 13 runs (577 atoms): 45 to 68 s each on one H100.", "HSE06 single point of the defect in the perfect supercell, with a search for lower electronic states, in our DFT code, 2 runs (577 atoms): 81 to 89 s each on one H100.", "HSE06 single point of the host alone in the perfect supercell, with a search for lower electronic states, in our DFT code (576 atoms): 67 s on one H100.", "dielectric-dependent r²SCAN hybrid single point of the defect in the perfect supercell, with a search for lower electronic states, in our DFT code (577 atoms): 98 s on one H100.", "dielectric-dependent r²SCAN hybrid single point of the host alone in the perfect supercell, with a search for lower electronic states, in our DFT code (576 atoms): 93 s on one H100."]}